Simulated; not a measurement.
{"formula": "BaZn2", "space_group": "C2/c", "property": "Raman spectrum", "method": {"name": "harmonic modes at Γ, from force constants by perturbation theory in r²SCAN", "program": "The DFT code, with our own scripts for the modes and their symmetries", "known_error": "In our tests on 8 metals, half of 23 measured Raman lines were met within 2.1%, but three were 13 to 15% off."}, "notes": ["The lines' areas aren't calculated.", "The k-points can move a metal's low modes far: in our tests a denser mesh raised one by half in one metal, and made a large imaginary one real in another."], "caution": "Some of these results are doubtful; see the notes after them.", "values": {"lines_allowed_by_symmetry": 9, "strongest_line_cm-1": null, "strongest_line_percent_of_area": null, "strongest_line_efficiency_1e-9_per_cm_per_sr": null, "total_efficiency_1e-9_per_cm_per_sr": null, "lines": [{"frequency_cm-1": 42, "symmetry": "Bg", "kinetic_energy_and_motion": "Ba 66%, Zn 34%"}, {"frequency_cm-1": 60, "symmetry": "Bg", "kinetic_energy_and_motion": "Ba 59%, Zn 41%"}, {"frequency_cm-1": 76, "symmetry": "Ag", "kinetic_energy_and_motion": "Ba 75%, Zn 25%"}, {"frequency_cm-1": 96, "symmetry": "Bg", "kinetic_energy_and_motion": "Zn 97%"}, {"frequency_cm-1": 101, "symmetry": "Ag", "kinetic_energy_and_motion": "Zn 100%"}, {"frequency_cm-1": 114, "symmetry": "Ag", "kinetic_energy_and_motion": "Zn 85%, Ba 15%"}, {"frequency_cm-1": 121, "symmetry": "Bg", "kinetic_energy_and_motion": "Zn 59%, Ba 41%"}, {"frequency_cm-1": 128, "symmetry": "Bg", "kinetic_energy_and_motion": "Zn 69%, Ba 31%"}, {"frequency_cm-1": 137, "symmetry": "Ag", "kinetic_energy_and_motion": "Zn 90%"}], "optical_modes_by_where_symmetry_allows_them": {"Raman": "4Ag + 5Bg", "infrared": "3Au + 3Bu"}}, "structure": {"cell": {"a": 9.519, "b": 7.549, "c": 5.049, "beta": 121.59}, "sites": [["Ba", "4e", 0, 0.1859, 0.25], ["Zn", "8f", 0.1665, 0.4046, 0.9159]], "relaxed_in": "r²SCAN", "starting_structure": "a calculated one from the Materials Project"}, "ground_state": {"method": "r²SCAN", "program": "dft", "energy_above_hull_meV_per_atom": 25, "magnetic_order": "none"}, "notes_on_the_results": {"notes": ["In r²SCAN the crystal has no gap, so any laser would be in resonance.", "A separate calculation of its harmonic spectrum, by frozen waves, found no imaginary mode at its own wavevectors.", "The remaining notes are on the crystal's structure and ground state.", "The crystal's structure is within 0.1 Å of space group Imma."]}, "run_times": {"this_property": ["r²SCAN DFPT Γ-point phonons with their ground state (6 atoms, 594 k-points): 6.4 min on 16 vCPUs (AMD EPYC)."]}}